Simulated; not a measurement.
{"formula": "Sc3TiCo8", "space_group": "R3m", "property": "Bader charges", "method": {"name": "r²SCAN, with Bader's analysis of the density", "program": "our DFT code", "known_error": "In our tests on over 100 crystals, our DFT code's and VASP's mean charges of an element differed by 0.01 e in the median, and by about 0.3 e at most, in perchlorates, where our DFT code's match a calculation with all the electrons."}, "notes": ["Sites are numbered by element in the order of the structure's list, and are given only where an element's atoms differ by 0.05 e or more.", "A Bader charge is not an oxidation state: in a salt it's usually smaller, and in an alloy it also counts how the atoms share the space.", "Our own script averages the atoms' charges, and gives any maximum of the density on a bond between two like atoms of a non-metal or metalloid to those atoms.", "Electrons between the atoms, as in an electride, count as an atom's unless the density has a maximum there.", "The remaining notes are on the crystal's structure and ground state.", "r²SCAN puts the magnetic metals Cr, Fe and Co too low in energy beside many of their compounds, so one that has been made can seem unstable, most of all where that element is among its competing phases.", "r²SCAN can give a metal moments that are too large, or that the real one lacks, and can choose the wrong order."], "values": {"mean_charges_e": {"Sc": 1.47, "Ti": 1.28, "Co": -0.71}, "charges_of_unlike_sites_e": {"Co1": -0.68, "Co2": -0.74, "Co3": -0.71, "Co4": -0.71}, "mean_basin_volumes_Å3": {"Sc": 10.5, "Ti": 11.1, "Co": 14.7}}, "structure": {"cell": {"a": 4.84, "c": 23.693}, "sites": [["Sc", "3a", 0, 0, 0], ["Sc", "3a", 0, 0, 0.1259], ["Sc", "3a", 0, 0, 0.5017], ["Ti", "3a", 0, 0, 0.6258], ["Co", "3a", 0, 0, 0.3133], ["Co", "3a", 0, 0, 0.8131], ["Co", "9b", 0.1656, 0.8344, 0.8979], ["Co", "9b", 0.1676, 0.8324, 0.3953]], "relaxed_in": "r²SCAN", "starting_structure": "a calculated one from the Alexandria database"}, "ground_state": {"method": "r²SCAN", "program": "our DFT code", "energy_above_hull_meV_per_atom": 21, "magnetic_order": "ferrimagnetic"}, "run_times": {"this_property": ["Our DFT code, r²SCAN single point with Bader charges (12 atoms, 500 k-points, spin-polarised): 46 s on 16 vCPUs (AMD EPYC)."]}}